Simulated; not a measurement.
{"formula": "Zr6RuO", "space_group": "P-1", "property": "optical response and colour of a metal", "method": {"name": "r²SCAN", "program": "dft", "known_error": "In our tests on 21 metals, its reflectance near 633 nm missed the measured one by 4 percentage points in the median, but by 19 to 28 in copper, TiN and AuAl₂, and in an earlier test by 38 in VN."}, "notes": ["The spectrum is that of independent particles, without local fields or spin–orbit coupling. The free electrons' damping isn't calculated, but taken as 0.1 eV. The transitions between bands are smeared by 0.1 eV, and their lifetimes, which would smooth peaks and dips, are left out.", "A reflectance is a flat surface's at normal incidence, and the colour is that of its mirror reflection in daylight. They and ε are means over polarisations. The film is free-standing and has that mean ε, and the sunlight is AM1.5G. The sphere is far smaller than the wavelength, and a value for a range is a mean over photon energy.", "The lowest plasmon is taken as the first energy at which ε₁ rises through zero with an ε₂ under 2, or under 5 if that zero is sharp. The strongest peak of energy loss can lie far higher. Over 8 eV ε₁ often grazes zero, so the plasmon can be many eV wide, and another zero could have counted. Its energy hasn't been tested against measurement."], "values": {"unscreened_plasma_energy_of_free_electrons_eV": 2.46, "least_unscreened_plasma_energy_over_polarisations_eV": 2.05, "polarisation_of_plasmon_and_onset": "in the direction in which the crystal conducts best", "lowest_plasmon_eV": 16.71, "interband_onset_eV": null, "reflectance_percent": {"450 nm": 53, "550 nm": 55, "633 nm": 55, "650 nm": 55}, "permittivity_at_633_nm": {"ε1": 3.5, "ε2": 25}, "interband_ε2": {"0.5 eV": 67, "0.75 eV": 45, "1 eV": 36, "1.25 eV": 32, "1.5 eV": 31, "2 eV": 25, "3 eV": 18, "5 eV": 9.0}, "colour_CIELAB": {"L*": 79, "a*": 0, "b*": 2, "C*": 2}, "sunlight_absorbed_by_an_opaque_piece_percent": 43, "daylight_through_a_10_nm_film_percent": 19, "width_of_hyperbolic_range_eV": 0.0, "absorption_of_a_small_sphere_in_water_um2_per_um3": {"400 to 700 nm": 12, "700 to 1350 nm": 4.2}, "mean_interband_ε2_from_800_to_2500_nm": 40}, "structure": {"cell": {"a": 5.06, "b": 5.727, "c": 5.844, "alpha": 82.19, "beta": 66.29, "gamma": 89.6}, "sites": [["Zr", "2i", 0.098, 0.633, 0.762], ["Zr", "2i", 0.2611, 0.171, 0.4872], ["Zr", "2i", 0.4272, 0.7184, 0.1506], ["Ru", "1a", 0, 0, 0], ["O", "1h", 0.5, 0.5, 0.5]], "relaxed_in": "r²SCAN", "starting_structure": "a calculated one from the Alexandria database"}, "ground_state": {"method": "r²SCAN", "program": "dft", "energy_above_hull_meV_per_atom": 56, "magnetic_order": "none"}, "notes_on_the_results": {"notes": ["The free electrons' plasma energy is 2.46 eV (2.9 at 54° from b, 2.4 at 29° from a and 2.1 at 41° from c). The plasmon is given for light polarised in the direction in which the crystal conducts best. That polarisation's ε₁ first rises through zero at 1.11 eV, but with an ε₂ of 32 that is too damped to count as a plasmon. The lowest zero that is sharp, or has little loss, is the plasmon at 16.71 eV.", "For light polarised in the direction in which the crystal conducts best, the ε₂ of the transitions between bands is already over 1 at 0.3 eV, the lowest energy that is looked at, so no onset is given. A clear window, in which it stays under 1 just above the plasmon, is looked for only where the plasmon lies under 5 eV.", "At 633 nm, depending on the polarisation, the reflectance runs from 52 to 58%, a contrast of 6 points.", "The absorption of a small sphere of it in water has no strong, clear peak between 0.5 and 5 eV, but rises to 59 μm² per μm³ by 5 eV. The sphere's plasmon needs ε₁ near −3.5 and a small ε₂.", "From 1.66 eV to 3.48 eV, ε₁ is negative for one polarisation and positive for another, and that is the widest of several such stretches. But to count as hyperbolic it has to be larger in size than ε₂ in both, and no such range is 0.05 eV wide. Within that stretch it comes nearest at 2.44 eV, where ε is −3.7 + 21i at 13° from a and 4.3 + 21i at 46° from b."]}, "run_times": {"this_property": ["r²SCAN single point with independent-particle optics (8 atoms, 392 k-points, 80 empty bands): 16 min on 16 vCPUs (AMD EPYC)."]}}